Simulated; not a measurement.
{"formula": "NaCrHf2F11", "space_group": "P-1", "property": "band gap", "method": {"name": "HSE06, without phonons or spin–orbit coupling, but for the values that name the coupling", "program": "dft", "known_error": "In our tests on 44 magnetic insulators of 3d metals, HSE06 missed the measured gap, mostly an edge of absorption, by 0.7 eV on average, and was usually too wide."}, "notes": ["Excitations within a partly filled d shell can absorb light far below this gap.", "That is with the moments along c, and is only an estimate, since a magnet's band edges may be other states in the two methods.", "The remaining notes are on the crystal's structure and ground state.", "r²SCAN+U can choose the wrong magnetic order, or give one to a crystal that really has none."], "caution": "The crystal's structure or ground state is in some doubt; see the notes after the results.", "values": {"band_gap_eV": 4.28, "gap_type": "direct", "valence_top_at": "Γ", "conduction_bottom_at": "Γ", "least_direct_gap_eV": 4.28, "band_gap_with_spin_orbit_eV": 4.28, "sizes_of_the_largest_moments_within_atomic_spheres_μB": {"Cr": 3.15}}, "structure": {"cell": {"a": 5.518, "b": 5.833, "c": 7.686, "alpha": 111.09, "beta": 96.37, "gamma": 106.02}, "sites": [["Na", "1a", 0, 0, 0], ["Cr", "1g", 0, 0.5, 0.5], ["Hf", "2i", 0.4883, 0.2666, 0.7664], ["F", "1f", 0.5, 0, 0.5], ["F", "2i", 0.2047, 0.9375, 0.7237], ["F", "2i", 0.2561, 0.5163, 0.3396], ["F", "2i", 0.2151, 0.3785, 0.6533], ["F", "2i", 0.2361, 0.8123, 0.1118], ["F", "2i", 0.3532, 0.3378, 0.0238]], "relaxed_in": "r²SCAN+U (U = 1 eV on Cr)", "starting_structure": "a guess, made by putting other elements into another crystal's structure, and relaxing or resizing it with learned potentials"}, "ground_state": {"method": "r²SCAN+U", "program": "dft", "energy_above_hull_meV_per_atom": 5, "band_gap_eV": 2.25, "band_gap_with_spin_orbit_eV": 2.25, "magnetic_order": "ferromagnetic", "kind_of_order_is_decided_in_this_method": false}, "notes_on_the_results": {"notes": ["Both edges belong to the majority spin.", "Spin–orbit coupling doesn't change the gap in r²SCAN+U on this structure, and so is taken not to change HSE06's.", "The remaining notes are on the crystal's structure and ground state.", "The lowest calculated mixture of competing phases rests on the fitted energy of Cr, with which that metal's compounds are usually off by 0.1 eV for each of its atoms, and seldom by over 0.3. Alloys and other metal-rich compounds of Cr are left out in r²SCAN+U, and one of them might lower the mixture.", "The magnetic order is undecided, since the lowest states are too close to rank with confidence."]}, "run_times": {"this_property": ["HSE06 single point with band energies (15 atoms, 45 k-points, bands at 9 k-points, spin-polarised): 46 s on 16 vCPUs (Intel Xeon)."]}}